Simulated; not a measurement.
{"material": "amorphous SiO₂/largely crystalline HfO₂ with an oxide layer of 75% Nd and 25% In", "family": "dipole layers between amorphous silica and largely crystalline hafnia", "design": {"dopant": "In", "codopant": "Nd", "share": 75}, "added_cations_1e14_per_cm2": {"In": 1.81, "Nd": 5.44}, "method": "Learned potentials made this structure. NEP89 quenched the two films, and PET-MAD relaxed them, and then, with every mass set to 25 u, melted the middle of the stack at 5000 K, held it at 3200 K for 4.5 ps, cooled it to 1400 K in 9 ps and then to 100 K, and relaxed it. r²SCAN in our DFT code at 500 eV (PAW, Γ point, dipole correction) then relaxed it for up to 12 steps, towards 0.12 eV/Å. Atoms tagged 0 stayed where the potentials put them, and those tagged 2 moved as one body. The undoped stacks' and crystalline oxides' values were calculated beforehand in our DFT code, with the same PAW files. A threshold shift is the vacuum step of a blank, which is the same stack with a layer of HfO₂, less this stack's. The learned potential is poor for open 4f shells, so it melted La in place of Nd, and only the DFT relaxation tells the two apart. There Nd is trivalent, with its 4f electrons held in the core, so their levels are left out of the gap.", "check_against_measurements": "This method missed its check: for six elements, differences between mean shifts were 0.32 V off, where 0.25 was allowed and predicting no change gives 0.44. That supports a large change's direction, and not its size. The other quantities are unchecked. No measured shift was compared for In. No measured shift was compared for Nd.", "limits": "There is no silicon channel, gate metal or fixed charge, and the layer was put at the interface by hand. The potentials have no explicit long-range electrostatics. PET-MAD's energies favour large dipoles more than r²SCAN's do, so it probably exaggerates differences between layers. The slab's free faces can set its gap. The melt's height is fixed by an assumed volume for each oxide, which the added thickness mostly repeats.", "note": "This is one small glass. Its step scatters from glass to glass by 0.6 to 1.2 V, depending on the layer, so only the mean of many is a prediction. A state's shares are as our DFT code divides it among the atoms, and another division would give other shares.", "caution": "Some of these results are doubtful; see the notes after them.", "zero_of_the_shifts": "The blank only adds HfO₂ to HfO₂, which should shift nothing, yet its vacuum step lies 0.26 ± 0.05 V from that of the stack with no layer, for an unknown cause. So the zero of these shifts is unsure by about that much, and those from the blank were mostly more negative than the measured ones.", "threshold_shift_of_all_cells_V": {"mean": -0.506, "standard_error": 0.07, "cells": 128, "mean_from_the_stack_with_no_layer": -0.242}, "r2SCAN": {"vacuum_step_hafnia_less_silica_eV": -1.996, "slab_gap_eV": 3.479, "highest_filled_state_shares": {"O": 0.95, "Si": 0.03, "Hf": 0.0, "Nd": 0.01, "In": 0.0}, "lowest_empty_state_shares": {"O": 0.44, "Si": 0.02, "Hf": 0.03, "Nd": 0.5, "In": 0.02}, "threshold_shift_V": 0.171, "largest_force_left_eV_per_angstrom": 0.201, "dopants": {"In": {"effective_coordination_number": 4.08, "oxygen_bond_angstrom": 2.076, "share_of_its_oxygens_on_Si": 0.29, "share_of_its_oxygens_on_Hf": 0.43}, "Nd": {"effective_coordination_number": 4.78, "oxygen_bond_angstrom": 2.363, "share_of_its_oxygens_on_Si": 0.56, "share_of_its_oxygens_on_Hf": 0.4}}, "Si_O_Si_bridges": 41, "oxygens_on_one_Si": 14, "O_O_bonds": 0}, "structure_from_the_learned_potentials": {"cell_angstrom": [10.5, 10.5, 29.0], "elements": "O Si O O O O O O Si Si O O O Si O O O Si O O Si O O O Si Si O Si Si Si Si O O O O O O Si Si O Si O Si O O O O O Si Si O O O Si O O O Si O O Si O Si O O Si Si O O O O O Hf O O O Hf O O O O O O O O O Hf O Hf O O O O O O O Hf O O O O O Hf O Hf O O O Hf O Hf Hf Hf O O O Hf O Hf Hf O O O Hf Hf O Hf O Hf O O Hf O O O Hf O Hf Hf Hf O Hf O O Nd O O In Nd O Nd O O O Nd O Nd O O O Nd In O O", "tags": "11000011000111110101000110110001100010001001010111000100100101010110100021211122221122221212212211122111121222221212111121122122212211111212211111111111111111111111", "positions_angstrom": [[10.37, 2.45, 10.115], [0.661, 1.314, 9.17], [7.84, 9.416, 5.579], [8.157, 5.403, 7.368], [1.144, 0.239, 5.826], [3.814, 4.537, 5.566], [7.25, 8.75, 10.18], [7.25, 0.75, 9.334], [5.002, 1.686, 6.101], [2.759, 5.348, 6.529], [5.724, 2.92, 5.355], [6.404, 0.248, 12.066], [4.968, 10.017, 10.026], [5.141, 0.693, 11.184], [8.7, 3.566, 12.036], [4.69, 6.389, 12.582], [7.448, 3.324, 8.877], [9.911, 3.826, 10.956], [1.737, 1.59, 7.948], [3.703, 0.632, 11.938], [8.158, 5.497, 5.741], [0.932, 2.723, 5.628], [3.029, 6.828, 5.947], [9.363, 4.831, 9.786], [2.092, 0.626, 11.754], [9.995, 9.21, 8.631], [9.888, 8.76, 10.143], [1.355, 2.67, 15.23], [6.322, 9.556, 6.145], [4.019, 7.942, 6.563], [8.679, 4.283, 8.419], [5.038, 5.566, 10.013], [0.697, 4.425, 11.767], [1.177, 5.092, 6.428], [6.14, 9.698, 7.763], [0.122, 8.522, 5.583], [2.055, 3.726, 14.085], [4.744, 5.787, 8.425], [5.435, 4.437, 5.81], [9.903, 0.354, 8.681], [7.43, 4.325, 12.933], [5.652, 0.36, 5.485], [0.051, 3.935, 6.206], [6.032, 4.178, 12.052], [9.838, 3.474, 7.6], [5.353, 2.105, 10.296], [8.956, 8.503, 7.619], [1.582, 0.492, 10.215], [1.998, 3.674, 12.434], [6.353, 2.1, 8.995], [4.578, 7.365, 8.0], [5.369, 8.294, 5.731], [9.338, 4.465, 5.252], [4.888, 9.73, 15.053], [8.583, 6.984, 5.341], [2.973, 9.179, 6.472], [1.681, 2.132, 12.168], [1.333, 9.26, 6.43], [5.412, 1.902, 7.646], [3.359, 4.242, 11.771], [9.041, 8.372, 5.997], [6.043, 8.593, 14.654], [1.845, 1.586, 6.328], [1.223, 10.05, 12.573], [5.596, 4.886, 7.372], [4.756, 5.097, 11.617], [6.414, 9.793, 9.318], [3.397, 1.702, 5.918], [3.566, 9.007, 14.354], [3.217, 5.222, 8.112], [0.969, 8.95, 7.986], [6.674, 5.241, 5.111], [6.518, 7.885, 23.462], [1.94, 0.701, 18.863], [10.474, 6.146, 23.836], [1.505, 4.459, 18.124], [8.513, 9.686, 18.165], [1.781, 9.708, 16.53], [2.416, 9.642, 23.883], [5.22, 9.634, 23.832], [2.734, 4.387, 22.059], [0.015, 4.398, 21.872], [4.067, 4.321, 18.176], [9.327, 2.685, 20.226], [2.416, 6.136, 23.877], [7.99, 0.888, 22.072], [6.516, 0.885, 23.459], [7.662, 9.639, 23.889], [0.181, 4.451, 19.741], [0.021, 0.889, 21.876], [4.36, 1.31, 17.981], [10.466, 2.65, 23.826], [2.74, 0.887, 22.068], [9.349, 6.197, 20.191], [5.271, 7.879, 21.874], [7.993, 7.892, 22.078], [3.022, 9.749, 17.911], [7.33, 2.111, 16.751], [6.584, 2.724, 19.911], [5.264, 4.384, 21.866], [2.41, 2.641, 23.878], [4.587, 7.102, 17.966], [5.391, 1.006, 19.709], [8.21, 6.54, 16.366], [2.737, 2.704, 18.465], [0.023, 7.903, 21.883], [7.157, 8.193, 18.658], [7.987, 4.393, 22.066], [3.854, 6.136, 22.349], [7.657, 2.638, 23.878], [9.105, 6.142, 22.362], [1.266, 4.391, 23.456], [2.813, 6.082, 18.496], [5.269, 0.881, 21.871], [1.339, 2.79, 19.986], [5.219, 6.13, 23.828], [5.44, 7.726, 19.672], [8.422, 9.025, 13.137], [0.308, 7.784, 19.788], [8.046, 6.219, 18.395], [5.215, 2.637, 23.825], [9.716, 7.752, 18.138], [4.483, 9.617, 19.954], [1.272, 7.892, 23.466], [1.267, 0.891, 23.46], [4.088, 6.112, 20.236], [3.856, 9.638, 22.354], [7.662, 6.135, 23.887], [9.1, 2.642, 22.352], [9.543, 1.159, 18.127], [10.472, 9.65, 23.847], [3.851, 2.638, 22.348], [4.054, 2.653, 20.203], [0.109, 7.804, 14.883], [8.507, 9.889, 16.211], [8.037, 2.757, 18.507], [9.312, 4.469, 18.218], [6.512, 4.386, 23.454], [0.19, 1.096, 19.768], [9.109, 9.642, 22.366], [2.741, 7.89, 22.071], [5.463, 4.428, 19.687], [2.394, 6.44, 16.514], [6.636, 6.099, 19.97], [6.469, 7.937, 12.291], [10.461, 3.456, 15.616], [1.388, 6.07, 20.024], [1.394, 9.504, 14.553], [0.122, 5.82, 16.055], [5.21, 0.776, 14.864], [8.909, 10.283, 11.378], [9.778, 9.673, 20.035], [4.592, 9.34, 16.633], [7.66, 5.911, 13.171], [4.338, 7.038, 15.571], [7.282, 3.348, 14.249], [5.304, 2.639, 15.952], [6.806, 4.476, 18.077], [0.751, 1.228, 14.764], [2.517, 2.55, 16.375], [8.845, 1.665, 15.13], [8.486, 8.148, 15.006], [7.132, 0.407, 18.981], [2.117, 8.18, 18.903]]}, "structure_after_r2SCAN": {"cell_angstrom": [10.5, 10.5, 29.0], "elements": "O Si O O O O O O Si Si O O O Si O O O Si O O Si O O O Si Si O Si Si Si Si O O O O O O Si Si O Si O Si O O O O O Si Si O O O Si O O O Si O O Si O Si O O Si Si O O O O O Hf O O O Hf O O O O O O O O O Hf O Hf O O O O O O O Hf O O O O O Hf O Hf O O O Hf O Hf Hf Hf O O O Hf O Hf Hf O O O Hf Hf O Hf O Hf O O Hf O O O Hf O Hf Hf Hf O Hf O O Nd O O In Nd O Nd O O O Nd O Nd O O O Nd In O O", "tags": "11000011000111110101000110110001100010001001010111000100100101010110100021211122221122221212212211122111121222221212111121122122212211111212211111111111111111111111", "positions_angstrom": [[10.356, 2.434, 10.111], [0.669, 1.312, 9.153], [7.84, 9.416, 5.579], [8.157, 5.403, 7.368], [1.144, 0.239, 5.826], [3.814, 4.537, 5.566], [7.26, 8.767, 10.132], [7.256, 0.768, 9.3], [5.002, 1.686, 6.101], [2.759, 5.348, 6.529], [5.724, 2.92, 5.355], [6.486, 0.272, 11.925], [4.953, 10.068, 9.975], [5.162, 0.717, 11.146], [8.71, 3.514, 11.944], [4.854, 6.51, 12.657], [7.448, 3.324, 8.877], [9.923, 3.845, 10.889], [1.737, 1.59, 7.948], [3.751, 0.625, 11.935], [8.158, 5.497, 5.741], [0.932, 2.723, 5.628], [3.029, 6.828, 5.947], [9.353, 4.864, 9.76], [2.164, 0.828, 11.692], [9.995, 9.21, 8.631], [9.878, 8.824, 10.157], [1.556, 3.314, 15.044], [6.322, 9.556, 6.145], [4.019, 7.942, 6.563], [8.679, 4.283, 8.419], [5.177, 5.734, 9.989], [0.678, 4.546, 11.634], [1.177, 5.092, 6.428], [6.14, 9.698, 7.763], [0.122, 8.522, 5.583], [2.256, 4.188, 13.806], [4.744, 5.787, 8.425], [5.435, 4.437, 5.81], [9.903, 0.354, 8.681], [7.476, 4.409, 12.729], [5.652, 0.36, 5.485], [0.051, 3.935, 6.206], [6.002, 4.228, 11.995], [9.838, 3.474, 7.6], [5.352, 2.14, 10.277], [8.956, 8.503, 7.619], [1.625, 0.539, 10.191], [2.093, 3.965, 12.201], [6.347, 2.115, 8.979], [4.578, 7.365, 8.0], [5.369, 8.294, 5.731], [9.338, 4.465, 5.252], [5.074, 10.134, 14.928], [8.583, 6.984, 5.341], [2.973, 9.179, 6.472], [1.998, 2.412, 11.913], [1.333, 9.26, 6.43], [5.412, 1.902, 7.646], [3.362, 4.641, 11.49], [9.041, 8.372, 5.997], [6.155, 8.894, 14.614], [1.845, 1.586, 6.328], [1.182, 10.454, 12.606], [5.596, 4.886, 7.372], [4.843, 5.288, 11.56], [6.402, 9.812, 9.306], [3.397, 1.702, 5.918], [3.703, 9.337, 14.376], [3.217, 5.222, 8.112], [0.969, 8.95, 7.986], [6.674, 5.241, 5.111], [6.742, 8.839, 23.194], [2.133, 1.618, 18.645], [10.699, 7.1, 23.567], [1.701, 5.326, 17.849], [8.701, 10.553, 17.978], [1.992, 10.624, 16.363], [2.641, 10.596, 23.614], [5.446, 10.588, 23.563], [2.959, 5.341, 21.79], [0.24, 5.352, 21.604], [4.262, 5.232, 17.93], [9.532, 3.615, 19.957], [2.641, 7.091, 23.608], [8.215, 1.842, 21.803], [6.741, 1.84, 23.19], [7.887, 10.593, 23.62], [0.41, 5.36, 19.488], [0.246, 1.843, 21.607], [4.561, 2.194, 17.787], [10.691, 3.604, 23.558], [2.965, 1.841, 21.799], [9.57, 7.126, 19.944], [5.496, 8.833, 21.605], [8.218, 8.846, 21.809], [3.269, 10.684, 17.708], [7.401, 2.899, 16.681], [6.778, 3.639, 19.678], [5.488, 5.338, 21.597], [2.635, 3.596, 23.609], [4.802, 7.933, 17.639], [5.628, 1.912, 19.489], [8.469, 7.223, 16.201], [2.963, 3.611, 18.238], [0.248, 8.857, 21.614], [7.338, 9.069, 18.337], [8.212, 5.347, 21.797], [4.079, 7.09, 22.08], [7.882, 3.593, 23.609], [9.33, 7.096, 22.093], [1.491, 5.345, 23.187], [3.038, 6.991, 18.169], [5.494, 1.835, 21.602], [1.546, 3.706, 19.744], [5.444, 7.084, 23.559], [5.598, 8.645, 19.332], [8.53, 9.187, 12.97], [0.553, 8.71, 19.525], [8.242, 7.134, 18.222], [5.44, 3.591, 23.556], [9.906, 8.702, 17.92], [4.648, 10.538, 19.714], [1.497, 8.846, 23.197], [1.492, 1.845, 23.192], [4.278, 7.053, 19.962], [4.081, 10.592, 22.086], [7.887, 7.089, 23.618], [9.325, 3.596, 22.084], [9.722, 2.073, 17.817], [10.697, 10.604, 23.578], [4.076, 3.592, 22.079], [4.26, 3.595, 19.956], [0.238, 8.412, 14.847], [8.668, 10.693, 15.994], [8.206, 3.723, 18.276], [9.553, 5.39, 17.958], [6.737, 5.34, 23.185], [0.377, 2.028, 19.486], [9.334, 10.596, 22.098], [2.966, 8.844, 21.802], [5.65, 5.366, 19.44], [2.555, 7.167, 16.194], [6.808, 7.064, 19.756], [6.783, 7.979, 12.211], [10.717, 4.18, 15.456], [1.598, 6.983, 19.71], [1.566, 9.962, 14.535], [0.284, 6.43, 16.005], [5.392, 1.096, 14.348], [8.869, 10.496, 11.214], [9.993, 10.611, 19.782], [4.884, 10.358, 16.532], [7.804, 5.978, 12.748], [4.436, 7.279, 15.018], [7.349, 3.625, 14.15], [5.414, 2.852, 15.592], [7.049, 5.42, 17.924], [0.891, 1.911, 14.615], [2.776, 3.288, 16.143], [9.125, 2.384, 15.192], [8.664, 8.861, 14.962], [7.348, 1.196, 18.901], [2.357, 9.077, 18.637]]}, "notes_on_the_results": {"known_limit": "Where our DFT code holds a lanthanide's 4f shell in the core, it uses pslibrary's PAW files with an added f projector. That projector was set by agreement with VASP, so a repeat in VASP isn't wholly independent. "}, "run_times": ["melt and quench of 2 cells with the learned potential PET-MAD, 64 runs (164 atoms): 2,383 to 6,488 s each on 4 vCPUs (AMD EPYC, Intel Xeon).", "r²SCAN relaxation in our DFT code, 128 runs (164 atoms): 178 to 1,226 s each on 16 vCPUs (AMD EPYC, Intel Xeon).", "HSE06 single point in our DFT code, 4 runs (164 atoms): 500 to 1,017 s each on 16 vCPUs (AMD EPYC, Intel Xeon)."]}